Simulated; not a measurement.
{"formula": "Cd3(TeO3)2Br2", "space_group": "C2/m", "property": "spin–orbit splittings at the band edges", "method": {"name": "r²SCAN with spin–orbit coupling", "program": "dft", "known_error": "In our tests on 11 semiconductors with no atom heavier than tellurium, r²SCAN's split-off energies were typically 5% under the measured ones (in Carrier and Wei, arXiv:cond-mat/0403409), while its gaps are usually too narrow, and its spin splittings have had only one test against measurement (Sakano et al., arXiv:1205.3005)."}, "notes": ["The bands, and so the gap, were made self-consistent with spin–orbit coupling, with no atom moved.", "The crystal has an inversion, which with time reversal keeps every level twofold, so no band's spins are split.", "Coordinates of k are in the reciprocal axes of the conventional cell.", "The remaining notes are on the crystal's structure and ground state.", "The gap in r²SCAN+rVV10 is typically 20 to 30% too narrow, by our tests."], "caution": "The crystal's structure or ground state is in some doubt; see the notes after the results.", "structure": {"cell": {"a": 10.221, "b": 6.911, "c": 7.934, "beta": 117.24}, "sites": [["Cd", "2a", 0, 0, 0], ["Cd", "4i", 0.4659, 0, 0.2067], ["Te", "4i", 0.1499, 0, 0.7241], ["Br", "4i", 0.2909, 0, 0.3897], ["O", "4i", 0.3515, 0, 0.8793], ["O", "8j", 0.085, 0.1871, 0.8412]], "relaxed_in": "r²SCAN+rVV10", "starting_structure": "a calculated one from the Open Quantum Materials Database"}, "values": {"r²SCAN_gap_without_the_coupling_eV": 2.97, "r²SCAN_gap_with_the_coupling_eV": 2.96, "valence_top_at": "near k = (0.01, 0.4, 0)", "conduction_bottom_at": "near k = (0.19, 0.01, −0.18)", "valence_spin_splitting_meV": 0, "valence_spin_splitting_coefficient_α_eV_Å": 0, "conduction_spin_splitting_meV": 0, "conduction_spin_splitting_coefficient_α_eV_Å": 0}, "ground_state": {"method": "r²SCAN+rVV10", "program": "dft", "energy_above_hull_meV_per_atom": 44, "magnetic_order": "none"}, "notes_on_the_results": {"notes": ["Without the coupling, neither edge is a threefold level that lies clear of the other bands, so no split-off energy is given.", "The remaining notes are on the crystal's structure and ground state.", "The crystal's strongest bonds, judged by their lengths, formed layers before its relaxation, and now form a three-dimensional network."]}, "run_times": {"this_property": ["r²SCAN single point, 2 runs (13 atoms): 12 s (45 k-points) and 25 s (160 k-points) on 4 vCPUs (Intel Xeon).", "r²SCAN single point with band energies (13 atoms, 45 k-points, bands at 79 k-points): 13 s on 16 vCPUs (Intel Xeon).", "r²SCAN single point with band energies, 2 runs (13 atoms, 45 k-points): 16 s (bands at 18 k-points) and 19 s (bands at 29 k-points) on 4 vCPUs (Intel Xeon).", "r²SCAN+SOC single point with band energies (13 atoms, 45 k-points, with a search for the band edges over many further k-points): 30 s on 16 vCPUs (Intel Xeon).", "Together these used 16 vCPU-minutes."]}}